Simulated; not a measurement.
{"formula": "KCuPO4", "space_group": "P2_1", "property": "effective masses", "method": {"name": "r²SCAN without spin–orbit coupling or phonons, as the bare bands' conductivity masses, averaged over each edge's carriers at 300 K", "program": "The DFT code and BoltzTraP2 26.3.1"}, "notes": ["A carrier's mass is the harmonic mean over directions.", "The distance to the next band is the least at one k-point, among the states within 0.1 eV of the edge.", "The moments are held in their order, which a real crystal may have lost at 300 K. Another order, even of nearly the same energy, can halve or double a heavy mass.", "Values are capped at 50 mₑ. A heavier mass is only rough, and the interpolation's noise can make it far too light.", "The remaining notes are on the crystal's structure and ground state.", "A real form can lie above another if it is made at high pressure or temperature. DFT can also misrank two forms, as r²SCAN puts rutile above anatase, and hcp Co above bcc.", "r²SCAN can choose the wrong magnetic order, or give one to a crystal that really has none."], "caution": "Some of these results are doubtful; see the notes after them.", "values": {"electron_mass_mₑ": 33, "electron_masses_by_direction_mₑ": {"along b": 17, "along a": 34, "normal to the ab plane": "over 50"}, "electron_density_of_states_mass_mₑ": 16, "effective_density_of_conduction_states_at_300_K_per_cm3": 1.6e+21, "distance_to_the_next_conduction_band_of_its_spin_eV": 0.0, "hole_mass_mₑ": "over 50", "hole_masses_by_direction_mₑ": {"along b": 27, "at 3° from a": "over 50", "at 3° from the normal to the ab plane": "over 50"}, "hole_density_of_states_mass_mₑ": 18, "effective_density_of_valence_states_at_300_K_per_cm3": 1.9e+21, "distance_to_the_next_valence_band_of_its_spin_eV": 0.0}, "structure": {"cell": {"a": 4.959, "b": 9.649, "c": 8.249, "beta": 93.07}, "sites": [["K", "2a", 0.2199, 0, 0.2678], ["K", "2a", 0.2364, 0.15, 0.7581], ["Cu", "2a", 0.236, 0.7805, 0.9184], ["Cu", "2a", 0.3538, 0.3813, 0.4061], ["P", "2a", 0.2636, 0.6907, 0.5629], ["P", "2a", 0.2492, 0.4629, 0.0439], ["O", "2a", 0.0341, 0.2242, 0.4385], ["O", "2a", 0.0879, 0.3375, 0.9738], ["O", "2a", 0.1464, 0.5915, 0.9509], ["O", "2a", 0.1992, 0.484, 0.2256], ["O", "2a", 0.3092, 0.5336, 0.5584], ["O", "2a", 0.4128, 0.7726, 0.433], ["O", "2a", 0.4454, 0.9431, 0.9792], ["O", "2a", 0.425, 0.7482, 0.7221]], "relaxed_in": "r²SCAN", "starting_structure": "a calculated one from the Open Quantum Materials Database"}, "ground_state": {"method": "r²SCAN", "program": "dft", "energy_above_hull_meV_per_atom": 13, "magnetic_order": "antiferromagnetic"}, "notes_on_the_results": {"notes": ["Electrons: 16.6 mₑ along b, 33.8 along a and over 2500 normal to the ab plane, with a harmonic mean of 33.2. Their density-of-states mass, with all bands and valleys, is 16.2 mₑ. At the edge's own wavevector, the next band of its spin lies 0.08 eV higher. Among the states within 0.1 eV of the edge, that vertical distance falls to zero.", "Holes: 27.0 mₑ along b, 130 at 3° from a and 400 at 3° from the normal to the ab plane, with a harmonic mean of 64. Their density-of-states mass, with all bands and valleys, is 17.8 mₑ. At the edge's own wavevector, the next band of its spin lies 0.02 eV lower. Among the states within 0.1 eV of the edge, that vertical distance falls to zero.", "The gap of these bands, 1.45 eV, is well under HSE06's, 3.84, but HSE06 can overstate the gaps of such compounds, so either may be the nearer.", "The magnetic cell is twice as large as the crystal's primitive cell. That folds the bands, so the next band can be the same one, brought from another wavevector.", "The remaining notes are on the crystal's structure and ground state.", "The crystal lies 13 meV per atom above another structure of this formula, a measured one (COD 8104472) in space group Pbca.", "Without a U, the gap in r²SCAN of a compound with moments on an open d shell can be several times too narrow."], "on_the_method": {"known_error": "We have no test on magnets or on bands as narrow as its electrons' and holes', whose masses depend strongly on the functional, and whose real carriers often hop as small polarons."}}, "run_times": {"this_property": ["r²SCAN single point with band energies, 7 runs (56 atoms, 60 k-points, spin-polarised): from 78 s (bands at 1 k-point) to 8.2 min (bands at 160 k-points) on 16 vCPUs (AMD EPYC), summing to 39 min.", "BoltzTraP2, band interpolation and Boltzmann transport (56 atoms, 32 bands, 96 irreducible k-points): 7 s on 4 vCPUs (AMD EPYC).", "Together these used 10 vCPU-hours."]}}